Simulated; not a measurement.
{"formula": "La5In2Bi2", "space_group": "Cmce", "property": "electric field gradients and quadrupole couplings", "method": {"name": "r²SCAN+rVV10", "program": "dft", "known_error": "In our tests on 74 crystals, none a known magnet or with a U, 83 quadrupole couplings lay typically 10% from the measured ones, but small ones can be far off, and in four salts with nearly degenerate d orbitals Fe's Mössbauer splittings were mostly 1.6 to 3 times too large."}, "notes": ["The gradients are for atoms at rest. Vzz is the tensor's principal value of largest size. A coupling is the size of eQVzz/h, for the isotope's tabulated quadrupole moment Q (Stone, IAEA, INDC(NDS)-0833, 2021, and for Bi arXiv:2503.19488). A site's number counts its element's sites in the structure's order. The gradients are calculated with harder PAW data than usual, which can change the gradients at elements other than Bi by about a tenth.", "Spin–orbit coupling is left out, which can move the gradients at and beside In and Bi. In our tests it moved some heavy elements' by next to nothing, and Bi's in Bi₂Se₃ by over half.", "The gradients are those of the magnetic state, whose order, uneven filling of the orbitals or slight distortion can give a site a gradient or an asymmetry that the structure's symmetry forbids. Where it makes a site's atoms differ, the largest is given. An NQR line leaves out the hyperfine field of that order, which would split it."], "caution": "Some of these results are doubtful; see the notes after them.", "structure": {"cell": {"a": 16.506, "b": 8.635, "c": 8.637}, "sites": [["La", "4a", 0, 0, 0], ["La", "16g", 0.1367, 0.1744, 0.3299], ["In", "8f", 0, 0.1221, 0.6215], ["Bi", "8d", 0.2042, 0, 0]], "relaxed_in": "r²SCAN+rVV10", "starting_structure": "a guess, made by putting other elements into a known structure and scaling its cell"}, "values": {"sites": {"La1": {"Vzz_1e21_V_per_m2": 3.53, "asymmetry": 0.48, "isotope": "139La", "quadrupole_coupling_size_MHz": 17.6, "highest_NQR_line_MHz": 3.68}, "La2": {"Vzz_1e21_V_per_m2": 6.15, "asymmetry": 0.21, "isotope": "139La", "quadrupole_coupling_size_MHz": 30.6, "highest_NQR_line_MHz": 6.54}, "In": {"Vzz_1e21_V_per_m2": 8.89, "asymmetry": 0.01, "isotope": "115In", "quadrupole_coupling_size_MHz": 166, "highest_NQR_line_MHz": 27.6}, "Bi": {"Vzz_1e21_V_per_m2": 9.79, "asymmetry": 0.65, "Vzz_axis": "at 35° to its shortest bond (to La)", "isotope": "209Bi", "quadrupole_coupling_size_MHz": 99.9, "highest_NQR_line_MHz": 16.1}}}, "ground_state": {"method": "r²SCAN+rVV10", "program": "dft", "energy_above_hull_meV_per_atom": 0, "magnetic_order": "ferromagnetic", "kind_of_order_is_decided_in_this_method": false}, "notes_on_the_results": {"notes": ["By Löwdin's projections, Bi's p orbital along the axis of Vzz holds 1.27 electrons, and the two across it 1.28 each on average. These counts move charge from anions to cations, so they compare only between sites with like neighbours, and to about 0.03 electron. In our tests an imbalance of under 0.2 electron followed the gradient poorly.", "At La1, La2 and In, a coarser mesh of k-points may change the gradient by up to a quarter, or by 0.04 × 10²¹ V/m² where it is small.", "The remaining notes are on the crystal's structure and ground state.", "The magnetic order is undecided, since a rougher run with opposed spins, which are slight within the atomic spheres, ended near or below parallel spins and wasn't followed up. DFT often gives a metal weak moments that the real one lacks, so this one's may not be real."]}, "run_times": {"this_property": ["r²SCAN+rVV10 single point with electric field gradients, 2 runs (18 atoms, spin-polarised, 800 eV cutoff): 2.1 min (144 k-points) and 7.8 min (320 k-points) on 16 vCPUs (AMD EPYC).", "r²SCAN+rVV10 single point (18 atoms, 144 k-points, spin-polarised): 99 s on 16 vCPUs (AMD EPYC).", "Together these used 3.1 vCPU-hours."]}}